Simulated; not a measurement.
{"formula": "AuInCr4S8", "space_group": "F-43m", "property": "lattice thermal conductivity", "of": {"temperature_K": 600}, "method": {"name": "the phonons' Boltzmann equation with three-phonon, four-phonon and isotope scattering but none by spins, and wave-like tunnelling between branches, on forces from r²SCAN", "program": "The DFT code, phono3py 4.13 and FourPhonon 1.3, with our own scripts for the force constants", "known_error": "In our test of r²SCAN near 300 K on 7 crystals with such strongly damped phonons, it was typically a factor of 1.4 from the measured value, and mostly too low. None of those was a metal or a magnet, or held hydrogen."}, "notes": ["The crystal is taken as perfectly ordered, and any mixing of its elements on one kind of site, as in a solid solution, would usually lower the conductivity, and greatly if their masses differ widely.", "The conductivity is a mean over directions, for the perfect lattice as it is at 0 K, whether or not that survives to this temperature.", "The forces are those of the ferromagnetic state that was calculated, at 0 K. Heat that the spins carry is left out, and so is their scattering of phonons. That scattering would lower the lattice's part, above all where the spins are disordered. In our test at 300 K, MnF₂, MnO and MnTe, and NiO and Fe₂O₃ with a U, came out at 0.7 to 1.4 times their measured conductivities, but Cr₂O₃ at 3.4 times.", "The strongest bonds set the cubic forces' share, which says little of a loosely held atom.", "The carriers' medians are weighted by the heat that each mode carries, and that of the free path needn't be the product of the other two. These medians follow whichever modes still carry the heat, so more scattering can raise them.", "Branches are counted from the lowest at each wavevector.", "The phonons' mesh has 729 wavevectors, and a listed mode's share of the heat is that of all its equivalent wavevectors together. The modes nearest Γ also stand for the longer waves that the mesh misses, so their shares, and those of the lowest frequencies, depend on the mesh. The four-phonon rates are sampled at random, so the lifetime and share of a mode that is scattered mostly that way can be far off.", "Tunnelling between branches is in the conductivity, and is left out of the shares of the heat and of the medians.", "The heat capacity and the diffusivity too are the vibrations' alone.", "Wavevectors q are in the reciprocal axes of the conventional cell.", "The values leave out spin–orbit coupling.", "The remaining notes are on the crystal's structure and ground state.", "r²SCAN can choose the wrong magnetic order, or give one to a crystal that really has none."], "caution": "Some of these results are doubtful; see the notes after them.", "values": {"conductivity_W_per_m_K": 1.6, "isotopically_pure_conductivity_W_per_m_K": 1.6, "conductivity_in_100_nm_grains_W_per_m_K": 1.3, "frequency_below_which_heat_is_carried_in_100_nm_grains_cm-1": {"50%": 130, "90%": 210}, "percent_of_heat_by_the_lowest_three_branches_in_100_nm_grains": 25, "lattice_thermal_diffusivity_mm2_per_s": 0.77, "isochoric_heat_capacity_MJ_per_m3_K": 2.11, "heat_carriers": {"median_free_path_nm": 4.6, "median_speed_km_per_s": 2.1, "median_lifetime_ps": 2.7, "percent_of_heat_capacity_that_carries_half_the_heat": 2.9}, "frequency_below_which_heat_is_carried_cm-1": {"50%": 85, "90%": 201}, "percent_of_heat_by_frequency_cm-1": {"0 to 25": 29, "25 to 50": 11, "50 to 75": 3, "75 to 100": 9, "100 to 125": 6, "125 to 150": 15, "150 to 175": 6, "175 to 200": 11, "200 to 225": 5, "225 to 250": 3, "over 250": 2}, "percent_of_heat_by_branch": {"1": 19, "2": 15, "3": 5, "4": 4, "5": 5, "6": 5, "7 to 42": 46}, "modes_that_carry_the_most_heat": [{"branch": 1, "at": "q = (1/9, 1/9, 1/9)", "equivalent_wavevectors": 8, "frequency_cm-1": 16, "speed_km_per_s": 2.4, "lifetime_ps": 70, "percent_of_heat": 9.5}, {"branch": 2, "at": "q = (1/9, 1/9, 1/9)", "equivalent_wavevectors": 8, "frequency_cm-1": 16, "speed_km_per_s": 2.4, "lifetime_ps": 70, "percent_of_heat": 9.5}, {"branch": 2, "at": "q = (2/9, 0, 0)", "equivalent_wavevectors": 6, "frequency_cm-1": 21, "speed_km_per_s": 2.6, "lifetime_ps": 36, "percent_of_heat": 4.0}, {"branch": 1, "at": "q = (2/9, 0, 0)", "equivalent_wavevectors": 6, "frequency_cm-1": 21, "speed_km_per_s": 2.6, "lifetime_ps": 36, "percent_of_heat": 4.0}, {"branch": 3, "at": "q = (1/9, 1/9, 1/9)", "equivalent_wavevectors": 8, "frequency_cm-1": 33, "speed_km_per_s": 4.3, "lifetime_ps": 6.5, "percent_of_heat": 2.8}, {"branch": 1, "at": "q = (2/9, 2/9, 0)", "equivalent_wavevectors": 12, "frequency_cm-1": 24, "speed_km_per_s": 2.2, "lifetime_ps": 17, "percent_of_heat": 2.2}, {"branch": 1, "at": "q = (1/3, 1/9, 1/9)", "equivalent_wavevectors": 24, "frequency_cm-1": 30, "speed_km_per_s": 2.1, "lifetime_ps": 8.6, "percent_of_heat": 1.9}, {"branch": 3, "at": "q = (2/9, 0, 0)", "equivalent_wavevectors": 6, "frequency_cm-1": 35, "speed_km_per_s": 4.0, "lifetime_ps": 6.6, "percent_of_heat": 1.7}], "heat_capacity_weighted_anharmonic_linewidth_percent_of_frequency": 4.4, "that_linewidth_without_four_phonon_scattering_percent": 2.3, "cubic_forces_at_classical_thermal_displacements_percent_of_harmonic": 23, "four_phonon_percent_of_heat_carrying_phonons_scattering": 21, "tunnelling_percent_of_conductivity": 17}, "structure": {"cell": {"a": 10.216}, "sites": [["Au", "4a", 0, 0, 0], ["In", "4c", 0.25, 0.25, 0.25], ["Cr", "16e", 0.6288, 0.6288, 0.6288], ["S", "16e", 0.3891, 0.3891, 0.3891], ["S", "16e", 0.8614, 0.8614, 0.8614]], "relaxed_in": "r²SCAN", "starting_structure": "a guess, made by putting other elements into another crystal's structure, and relaxing or resizing it with learned potentials"}, "ground_state": {"method": "r²SCAN", "program": "dft", "energy_above_hull_meV_per_atom": 0, "magnetic_order": "ferromagnetic"}, "notes_on_the_results": {"notes": ["The force constants were fitted to the forces in 56 randomly displaced supercells, without the long-range forces of Born charges, which couldn't be calculated.", "The conductivity would be 29% higher without four-phonon scattering, and unchanged in the relaxation-time approximation.", "Our own correction for the longest sound waves, which phono3py's mesh samples poorly, gives 11% of the conductivity.", "The grains' walls are taken to scatter every phonon. The conductivity in grains includes 0.27 W/(m K) of tunnelling, which was calculated again with the walls' scattering added to the modes' widths.", "Tunnelling isn't calculated again for the mean values without four-phonon scattering and with one isotope of each element, but is held at 0.27 W/(m K).", "By the fitted force constants, the lowest optical mode at Γ is 58 cm⁻¹, with 72% of its kinetic energy on Au and 12% on S; and the lowest mode of the waves that double the cell, at L, is 43 cm⁻¹, moving the atoms mostly across the wavevector, with 86% of its kinetic energy on Au. A mode can be low because its atoms are heavy, so these shares needn't show which atom is held most loosely.", "At 600 K its phonons are strongly damped. Heat then also shifts their frequencies, which is left out, and can change the value by a third or more.", "A separate calculation of its harmonic spectrum, by frozen waves, found no imaginary mode at its own wavevectors.", "The remaining notes are on the crystal's structure and ground state.", "The gap depends on the magnetic order: on the k-points of the final runs in r²SCAN, an order with opposed spins at +5.5 meV per Cr has a gap about 0.8 eV wider than the given order's.", "Without a U, the gap in r²SCAN of a compound with moments on an open d shell can be several times too narrow."]}, "run_times": {"this_property": ["Drawing of randomly displaced supercells: 1 s on 4 vCPUs (AMD EPYC).", "r²SCAN single point, 60 runs (spin-polarised): from 28 s (42 atoms, 24 k-points) to 3.0 min (70 atoms, 50 k-points) on 16 vCPUs, summing to 60 min.", "PBEsol+U single point, 13 runs (14 atoms, spin-polarised): from 8 s (3×3×3 k-mesh, light settings) to 36 s (4×4×4 k-mesh) on 4 vCPUs (AMD EPYC), summing to 4.4 min.", "PBEsol+U search for the lowest filling of the orbitals, 2 runs (14 atoms, 2×2×2 k-mesh, spin-polarised, light settings): 5 s each on 4 vCPUs (AMD EPYC).", "PBEsol+U relaxation (14 atoms, 4×4×4 k-mesh, spin-polarised, 5 steps): 25 s on 4 vCPUs (AMD EPYC).", "PBEsol+U single point with band energies, 3 runs (14 atoms, 6×6×6 k-mesh, spin-polarised): from 18 s (bands at 2 k-points) to 36 s (bands at 32 k-points) on 4 vCPUs (AMD EPYC), summing to 74 s.", "phono3py and FourPhonon, phonon Boltzmann transport with three-phonon scattering and randomly sampled four-phonon processes, after a fit of force constants to given forces (14 atoms, 729 three-phonon q-points): 1.7 min on 16 vCPUs (AMD EPYC).", "Together these used 17 vCPU-hours."]}}